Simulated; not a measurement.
{"subject": "Diffusion of one Ir adatom on two layers of pseudomorphic Ir on Rh(111)", "series": ["Adatoms on two layers of pseudomorphic Ir on Rh(111), in which the adatom changes", "Ir adatoms on Rh(111), with a pseudomorphic cap beneath them, in which the cap changes"], "substrate": "The cell has Ir₃₂Rh₄₈ and one adatom, in 10.69 × 10.69 Å at 60°, and is 24.1 Å high. It was cut from the fcc crystal (a = 3.780 Å in PBEsol), with close-packed rows along x, and its lowest 32 atoms are held. The added element's arrangement is a chosen model, begun on the sites that continue the metal's own stacking, and wasn't compared with others, such as mixed, clustered or misfitted ones. The clean slab was relaxed in each semilocal method, also from one random shake, which found nothing lower by over 0.02 eV. No other reconstruction was tried, whatever the real face does.", "method": {"PBEsol": "Plane-wave PAW in the DFT code, with a cutoff of 420 eV (the middle of a smooth one), 3 × 3 k-points centred on Γ, Gaussian smearing of 0.15 eV extrapolated to zero, and a dipole correction. Spin is collinear, with a free moment. Each site and saddle is converged to 0.03 eV/Å on DFT's own forces, and each saddle's DFT curvature along its path is negative or nearly zero, unless a doubt says otherwise. Forces had an SCF tolerance of 1e-6 eV an atom, which is looser than the default. Each energy had the default, and the program's search for lower electronic states. In a magnetic slab that search keeps the order of the slab's moments.", "r²SCAN+rVV10": "Converged in the same way at its own lattice constant (+0.2%), with a cutoff of 570 eV. Its points began at PBEsol's, and it had no search of its own for other sites or paths.", "RPBE": "Converged in the same way at its own lattice constant (+1.9%), with a cutoff of 420 eV. Its points began at PBEsol's, and it had no search of its own for other sites or paths.", "search": "The learned potential PET-MAD-S v1.6.0 and then PET-OMAD-S v1.0.0, corrected to this case's 11 PBEsol points, proposed the structures. From 6 unlike places it found 2 sites and traced 1 path between sites, and 4 exchanges with one surface atom, of which DFT followed the lowest if it came within about 0.6 eV of the hops. Every energy here is DFT's, but which sites a saddle joins, and the stability of each point in other directions, rest on that corrected potential. An exchange that DFT didn't follow can still end far below the adatom's lowest site.", "left_out": "The energies have no zero-point or thermal part, and no spin–orbit coupling. The cell is neutral, and the surface has no defects but those named."}, "known_errors": ["No measurement on a strained, capped, alloyed or partly covered metal was compared. Against 87 measured barriers on flat faces, mostly of metals, r²SCAN+rVV10's median error is 26% (0.08 eV), more often too high than too low, which misses our mark of 20%. Between cases that share an adatom or a substrate and differ by over 0.1 eV, it has the right order in 169 of 186 pairs, with a mean error of 47% of the mean difference. The measurements have errors too, and those of different laboratories sometimes differ severalfold. On the 67 that all three have, the median errors are 25% in r²SCAN+rVV10, 26% in PBEsol and 19% in RPBE.", "Against 26 measured adsorption energies of metal atoms, nearly all on metals, r²SCAN+rVV10's median error is 26% (0.53 eV; always guessing the measured median gives 15%), and it binds too strongly in 21. That misses our mark of 10%.", "A harder search from other starts, begun on another potential, was made for 24 random cases of this sort. It changed none of 31 barriers by over 0.03 eV, and 2 more had a value in only one of the searches. Rearranged structures are only met by chance, and it met one over 0.1 eV below the usual search's lowest in 1 of those cases. In one its lowest site was 1.6 eV (20%) higher.", "In 15 random cases on flat metals, two more layers with a finer k-mesh and more vacuum changed barriers by a mean of 0.01 eV (2% of their mean size) and at most 0.03 eV, and adsorption energies by a mean of 0.04 eV (1% or less of their mean size) and at most 0.14 eV. In 1 case the larger cell gave no barrier. In one more the two cells' lowest sites were unlike structures, 2.8 eV apart.", "In 11 random cases on flat metals, a wider cell changed barriers by a mean of 0.01 eV (3% of their mean size) and at most 0.07 eV, and adsorption energies by a mean of 0.04 eV (1% of their mean size) and at most 0.11 eV. In one more the two cells' lowest sites were unlike structures, 1.1 eV apart."], "meanings": "An adsorption energy is from the clean slab and the free atom, and is negative where the atom binds. A barrier for hopping is the highest saddle on the lowest route that was found from the adatom's lowest site to a copy of it, less that site's energy. A structure counts as rearranged, and not as a site, if an atom of the slab has left its place, or if the adatom lies over 2 Å below where it would touch the slab from above (by covalent radii).", "doubts": ["Some of these results are doubtful; see the notes after them."], "energies_eV": {"barrier for hopping, in the easiest direction": {"PBEsol": 0.324, "r²SCAN+rVV10": 0.309, "RPBE": 0.314}, "adsorption energy": {"PBEsol": -6.121, "r²SCAN+rVV10": -5.428, "RPBE": -4.786}}, "agreement_between_methods": ["The barrier for hopping spans 0.015 eV among these 3 methods, or 5% of their mean size.", "The adsorption energy spans 1.335 eV among these 3 methods, or 25% of their mean size.", "They agree on the sign of each energy that more than one of them gives."], "rates_per_second": {"about": "At 25, 100, 250 and 400 °C, for crossing one copy of that saddle from the site that its barrier counts from, by transition-state theory with no tunnelling or recrossing. Every method takes PBEsol's prefactors, which treat the adatom alone, on a held slab, as a quantum harmonic oscillator. The prefactors haven't been checked against measurements, and an error of 0.1 eV in a barrier changes a rate 49-fold at 25 °C and 5.6-fold at 400 °C.", "hopping, in the easiest direction": {"prefactor": "2.1e12, 2.1e12, 2.1e12, 2.1e12 (from vibrations of 2.5, 2.5 and 5.0 THz at the site, and 3.0 and 5.1 THz across the saddle)", "PBEsol": "7.0e6, 8.8e7, 1.6e9, 7.8e9", "r²SCAN+rVV10": "1.2e7, 1.4e8, 2.2e9, 1.0e10", "RPBE": "1.0e7, 1.2e8, 2.0e9, 9.3e9", "fastest_over_slowest": "1.8, 1.6, 1.4, 1.3"}}, "routes_in_PBEsol": {"barrier for hopping, in the easiest direction": "Routes of this height span the whole plane. On the corrected potential one of them has 2 moves, of 1.5 and 1.5 Å, and advances by (-2.7, 0.0) Å."}, "sites_and_saddles_in_PBEsol": {"lowest site": {"place": "an hcp hollow (above an atom of the second layer)", "nearest_neighbours_A": "3 Ir at 2.45", "height_over_the_clean_slab's_outermost_atom_A": 1.9, "most_displaced_atom_of_the_slab": "Ir, by 0.11 Å", "adatom's_Bader_charge_e": -0.05, "adatom's_Hirshfeld_moment_muB": 0.0, "change_in_the_work_function_eV": -0.57, "atoms_around_the_adatom_A": "Ir 0.00 0.00 0.00; Ir -1.41 0.81 -1.84; Ir 1.41 0.81 -1.84; Ir 0.00 -1.62 -1.84; Ir 0.00 3.11 -1.90; Ir 2.70 -1.56 -1.90; Ir -2.70 -1.56 -1.90; Ir 0.00 0.00 -4.08"}, "saddle of the hop": {"energy_over_the_lowest_site_eV": 0.324, "place": "a bridge", "nearest_neighbours_A": "2 Ir at 2.40", "height_over_the_clean_slab's_outermost_atom_A": 1.94, "most_displaced_atom_of_the_slab": "Ir, by 0.10 Å", "adatom's_Bader_charge_e": -0.05, "adatom's_Hirshfeld_moment_muB": 0.0, "change_in_the_work_function_eV": -0.54, "adatom's_rough_share_of_the_motion_along_the_path": 0.93, "atoms_around_the_adatom_A": "Ir 0.00 0.00 0.00; Ir 0.73 1.24 -1.92; Ir -0.71 -1.25 -1.92; Ir 1.98 -1.14 -1.88; Ir -1.99 1.15 -1.89; Ir 3.37 1.17 -1.95; Ir 0.67 -3.50 -1.95; Ir -0.68 3.50 -1.95; Ir -3.37 -1.16 -1.95"}, "other site 1": {"energy_over_the_lowest_site_eV": 0.024, "place": "an fcc hollow (above no atom of the second layer)", "nearest_neighbours_A": "3 Ir at 2.46", "height_over_the_clean_slab's_outermost_atom_A": 1.96, "most_displaced_atom_of_the_slab": "Ir, by 0.10 Å", "adatom's_Bader_charge_e": -0.05, "adatom's_Hirshfeld_moment_muB": 0.0, "change_in_the_work_function_eV": -0.57, "atoms_around_the_adatom_A": "Ir 0.00 0.00 0.00; Ir -1.38 -0.80 -1.87; Ir 0.00 1.60 -1.87; Ir 1.38 -0.80 -1.87; Ir -2.70 1.56 -1.96; Ir 2.70 1.56 -1.96; Ir 0.00 -3.11 -1.96"}}, "clean_surface": {"work_function_eV": {"PBEsol": 5.63, "r²SCAN+rVV10": 5.64, "RPBE": 5.35}, "top_layer's_d_band_centre_from_the_Fermi_level_eV": {"PBEsol": {"Ir": -2.35}}, "largest_Hirshfeld_moment_of_an_atom_muB": {"PBEsol": 0.0, "r²SCAN+rVV10": 0.39, "RPBE": 0.0}}, "free_atom": {"moment_muB": {"PBEsol": 3.0, "r²SCAN+rVV10": 3.0, "RPBE": 3.0}}, "notes_on_the_results": {"doubts": ["For the lowest site, saddle of the hop, other site 1 and clean slab, the program warned in r²SCAN+rVV10 that it couldn't confirm the electronic state as the lowest.", "The methods give the adatom unlike spins at its lowest site, with 0.0 μB in PBEsol, 1.0 μB in r²SCAN+rVV10 and 0.4 μB in RPBE.", "The clean slab is magnetic in r²SCAN+rVV10 (up to 0.39 μB on an atom), but not in PBEsol and RPBE. That magnetism may be an error of the functional, which its values then carry."]}, "run_times": ["r²SCAN+rVV10 relaxation of a bulk metal in the DFT code (1 atoms): 9 s on 8 vCPUs (AMD EPYC).", "r²SCAN+rVV10 relaxation of a clean slab (80 atoms): 1,915 s on 16 vCPUs (AMD EPYC).", "PBEsol relaxation of a bulk metal in the DFT code (1 atoms): 8 s on 8 vCPUs (AMD EPYC).", "PBEsol relaxation of a clean slab, 2 runs (80 atoms): 46 to 358 s each on 16 vCPUs (AMD EPYC, Intel Xeon).", "search for sites and paths on the learned potential PET-MAD-S v1.6.0 (81 atoms): 165 s on 8 vCPUs (Intel Xeon).", "PBEsol single points that steer the search in the DFT code, 2 runs (81 atoms): 178 to 452 s each on 16 vCPUs (AMD EPYC, Intel Xeon).", "search for sites and paths on the learned potential PET-OMAD-S v1.0.0, corrected to the DFT points so far, 3 runs (81 atoms): 68 to 180 s each on 8 vCPUs (AMD EPYC).", "PBEsol points that settle a minimum, and its search for lower states, in the DFT code, 2 runs (81 atoms): 412 to 439 s each on 16 vCPUs (AMD EPYC).", "PBEsol points that settle a saddle, and its search for lower states, in the DFT code (81 atoms): 776 s on 16 vCPUs (AMD EPYC).", "PBEsol single point of a clean slab, with the search for lower states, in the DFT code (80 atoms): 553 s on 16 vCPUs (Intel Xeon).", "PBEsol states of a free atom in the DFT code (1 atoms): 30 s on 8 vCPUs (AMD EPYC).", "PBEsol single points for the adatom's vibrations in the DFT code, 2 runs (81 atoms): 211 to 258 s each on 16 vCPUs (AMD EPYC).", "r²SCAN+rVV10 single point of a clean slab, with the search for lower states, in the DFT code (80 atoms): 1,744 s on 16 vCPUs (AMD EPYC).", "r²SCAN+rVV10 states of a free atom in the DFT code (1 atoms): 242 s on 8 vCPUs (AMD EPYC).", "r²SCAN+rVV10 points that settle a minimum, and its search for lower states, in the DFT code, 2 runs (81 atoms): 2,377 to 2,829 s each on 16 vCPUs (AMD EPYC, Intel Xeon).", "r²SCAN+rVV10 points that settle a saddle, and its search for lower states, in the DFT code (81 atoms): 1,778 s on 16 vCPUs (Intel Xeon).", "RPBE relaxation of a bulk metal in the DFT code (1 atoms): 8 s on 8 vCPUs (AMD EPYC).", "RPBE relaxation of a clean slab, 2 runs (80 atoms): 90 to 567 s each on 16 vCPUs (AMD EPYC).", "RPBE single point of a clean slab, with the search for lower states, in the DFT code (80 atoms): 728 s on 16 vCPUs (Intel Xeon).", "RPBE states of a free atom in the DFT code (1 atoms): 49 s on 8 vCPUs (AMD EPYC).", "RPBE points that settle a minimum, and its search for lower states, in the DFT code, 2 runs (81 atoms): 729 to 1,282 s each on 16 vCPUs (Intel Xeon).", "RPBE points that settle a saddle, and its search for lower states, in the DFT code (81 atoms): 674 s on 16 vCPUs (Intel Xeon)."]}